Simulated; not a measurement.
{"formula": "Ca6SiBi2", "space_group": "P-62m", "property": "orbital make-up of the electronic states", "method": {"name": "r²SCAN+rVV10, with Löwdin's projections of the states", "program": "our DFT code", "known_error": "In our tests on 61 crystals, our DFT code and VASP agreed within 0.05 eV on a centre and 1 point on a share nine times in ten, but another choice of orbitals often changes a share by 10 to 60% of itself, and typically moves a centre by 0.1 eV, or by 0.3 for an early metal's d and 0.7 for a metal's p."}, "notes": ["Our DFT code projects the states on free atoms' orbitals, made orthogonal by Löwdin's method, and our own script averages over energy, so counts and shares are approximate.", "A shell's centre is the mean energy of the middle 80% of its filled states, over all its element's atoms, and its marks are the means around their 10% and 90% points. Its count includes its share of the bonds, so a formally empty shell has one too.", "Energies are from the Fermi level, and states are counted down to −17 eV. A shell may have gaps between its marks, so its centre is a mean and needn't be a level. Weight in a distant band can pull a mark far out, and the centre too.", "Densities of states are of both spins, and are converged to about 5%, except beside narrow peaks and in dips. Those at the Fermi level are averaged over about 0.1 eV, so beside a steep edge they take in its tail.", "The rest of the states lies in shells that aren't named, such as most elements' outer s, or in no orbital, as between the atoms. Most metals' empty p shells aren't projected on, so their neighbours' counts and shares take in part of that weight.", "The empty d shell of Ca is projected on for the shares, and not for the counts.", "The d shell of Ca is wide enough to take in part of the neighbours' states, so its weight at the Fermi level can be too high.", "These states are calculated without spin–orbit coupling, which would split Bi 6p."], "caution": "The crystal's structure or ground state is in some doubt; see the notes after the results.", "structure": {"cell": {"a": 8.328, "c": 4.605}, "sites": [["Ca", "3f", 0.3975, 0, 0], ["Ca", "3g", 0.7531, 0, 0.5], ["Si", "1a", 0, 0, 0], ["Bi", "2d", "1/3", "2/3", 0.5]], "relaxed_in": "r²SCAN+rVV10", "starting_structure": "a calculated one from the Alexandria database"}, "values": {"filled_shells": {"Si 3p": {"electrons_per_atom": 4.3, "centre_eV": -1.92, "lower_mark_eV": -3.1, "upper_mark_eV": -1.4}, "Bi 6s": {"electrons_per_atom": 1.8, "centre_eV": -11.13, "lower_mark_eV": -11.3, "upper_mark_eV": -10.2}, "Bi 6p": {"electrons_per_atom": 4.9, "centre_eV": -2.6, "lower_mark_eV": -3.7, "upper_mark_eV": -1.6}}, "states_at_the_fermi_level_per_eV_per_atom": 0.55, "mean_states_per_eV_per_atom_in_ranges_from_the_fermi_level": {"−1.5 to 0 eV": 0.24, "−0.3 to 0 eV": 0.5, "0 to 0.3 eV": 0.5, "0 to 1.5 eV": 0.77}, "shares_at_the_fermi_level_percent": {"Ca 3d": 72, "Bi 6p": 4, "Si 3p": 2, "Bi 6s": 1, "the rest": 23}, "states_at_the_fermi_level_per_eV_per_atom_of_its_element": {"Ca 3d": 0.59, "Si 3p": 0.086, "Bi 6s": 0.013, "Bi 6p": 0.088}}, "ground_state": {"method": "r²SCAN+rVV10", "program": "our DFT code", "energy_above_hull_meV_per_atom": 57, "magnetic_order": "ferromagnetic", "kind_of_order_is_decided_in_this_method": false}, "notes_on_the_results": {"notes": ["Within 1.5 eV of the Fermi level the density of states, per eV and atom and averaged over about 0.1 eV, is highest (1.43) at +0.75 eV. It stays above half of that from +0.53 to +1.23 eV. Unaveraged, it is under 0.002, as in a gap or a very light band, from about −1.02 to −0.72 eV.", "The remaining notes are on the crystal's structure and ground state.", "DFT often gives a metal weak moments that the real one lacks, so this one's may not be real."]}, "run_times": {"this_property": ["Our DFT code, r²SCAN+rVV10 single point with density of states, 2 runs (9 atoms, 200 k-points, 1,134-point k-mesh for the density of states, spin-polarised): 62 s each on 16 vCPUs (AMD EPYC).", "Of these, the runs added for the analysis of the shells (methods run: r²SCAN+rVV10) used 17 vCPU-minutes.", "Of these, the runs added for the analysis of the Fermi level (methods run: r²SCAN+rVV10) used 17 vCPU-minutes.", "A calculation may also rest on runs that weren't added for it."]}}